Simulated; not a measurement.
{"formula": "Ba3MgGe2O8", "space_group": "P-3m1", "property": "electric field gradients and quadrupole couplings", "method": {"name": "r²SCAN", "program": "dft", "known_error": "In our tests on 74 crystals, 83 quadrupole couplings of various elements lay typically 10% from the measured ones, and within 25% four times in five, though small ones can be far off."}, "notes": ["The gradients are for atoms at rest. Vzz is the tensor's principal value of largest size. A coupling is the size of eQVzz/h, for the isotope's tabulated quadrupole moment Q (Stone, IAEA, INDC(NDS)-0833, 2021). A site's number counts its element's sites in the structure's order.", "The remaining notes are on the crystal's structure and ground state.", "The gap in r²SCAN is typically 20 to 30% too narrow, by our tests."], "structure": {"cell": {"a": 5.728, "c": 7.385}, "sites": [["Ba", "1a", 0, 0, 0], ["Ba", "2d", "1/3", "2/3", 0.3395], ["Mg", "1b", 0, 0, 0.5], ["Ge", "2d", "1/3", "2/3", 0.7715], ["O", "2d", "1/3", "2/3", 0.0041], ["O", "6i", 0.1689, 0.8311, 0.6773]], "relaxed_in": "r²SCAN", "starting_structure": "a calculated one from the Alexandria database"}, "values": {"sites": {"Ba1": {"Vzz_1e21_V_per_m2": -13.6, "asymmetry": 0.0, "isotope": "137Ba", "quadrupole_coupling_size_MHz": 77.8, "highest_NQR_line_MHz": 38.9}, "Ba2": {"Vzz_1e21_V_per_m2": -1.45, "asymmetry": 0.0, "isotope": "137Ba", "quadrupole_coupling_size_MHz": 8.27, "highest_NQR_line_MHz": 4.14}, "Mg": {"Vzz_1e21_V_per_m2": -0.35, "asymmetry": 0.0, "Vzz_axis": "along c", "isotope": "25Mg", "quadrupole_coupling_size_MHz": 1.67, "highest_NQR_line_MHz": 0.501}, "Ge": {"Vzz_1e21_V_per_m2": -6.71, "asymmetry": 0.0, "isotope": "73Ge", "quadrupole_coupling_size_MHz": 31.8, "highest_NQR_line_MHz": 5.3}, "O1": {"Vzz_1e21_V_per_m2": 8.4, "asymmetry": 0.0, "isotope": "17O", "quadrupole_coupling_size_MHz": 5.2, "highest_NQR_line_MHz": 1.56}, "O2": {"Vzz_1e21_V_per_m2": 8.36, "asymmetry": 0.05, "isotope": "17O", "quadrupole_coupling_size_MHz": 5.18, "highest_NQR_line_MHz": 1.55}}}, "ground_state": {"method": "r²SCAN", "program": "dft", "energy_above_hull_meV_per_atom": 8, "magnetic_order": "none"}, "run_times": {"this_property": ["r²SCAN single point with electric field gradients (14 atoms, 240 k-points): 10 s on 4 vCPUs (AMD EPYC)."]}}